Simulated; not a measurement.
{"material": "SnSe₂ on Bi₂Te₃", "family": "stacked monolayers of unlike semiconductors", "design": {"first": "Bi2Te3", "second": "SnSe2"}, "what": "The band offsets of one monolayer on another. The barrier for an electron is the second sheet's conduction edge less the first's, and for a hole the first's valence edge less the second's. Where a sheet's two faces are of different elements, the one named last faces the other sheet. A polar sheet's free structure may be given either way up. No sheet's stability was tested. Structures are Cartesian, in Å.", "method": "The programs are VASP 6.6.1 (our patched build r9) and our DFT code, both without spin polarisation. Each free sheet is relaxed in r²SCAN+rVV10 in VASP, within its structure type, after a rough relaxation in PBEsol. Its band edges against the vacuum are from HSE06 in VASP, plus a shift by spin–orbit coupling. Its r²SCAN edges, which are given for comparison, are also VASP's, without the coupling. For Bi₂Te₃, the spin–orbit shift is the difference between HSE06's bands with and without the coupling, in our DFT code. That sheet's bands are then interpolated onto a finer k-mesh, with the help of r²SCAN's bands with the coupling, also from our DFT code. For SnSe₂, the spin–orbit shift is from r²SCAN in VASP. A slightly strained common cell gives the spacing, the binding and the dipole that joining makes, which is added to the offsets. The stack is relaxed in r²SCAN+rVV10 in VASP, with no dipole correction. Its binding and dipole are from single points in r²SCAN+rVV10 in our DFT code, with a dipole correction and without spin–orbit coupling. The common cell stands for a twisted or incommensurate stack, on which the spacing and binding depend. The sheets' mixing of states and screening of each other are left out, as are excitons, and an alloy is one ordered cell. The check against measurements used only VASP, with spin–orbit shifts from r²SCAN, so the steps in our DFT code are untested against measurement.", "check_against_measurements": {"summary": "No barrier for electrons was scored against a measurement in this family. Five between dichalcogenides of Mo, W or Pt were missed by 0.07 eV on average (Baranowski 2017, Li 2021, Catanzaro 2023, Zhao 2024, Zhang 2025). The one that was found for another sheet, from MoS₂ into BN, is converted from two measurements for holes that disagree (Xing 2020, Huberich 2026), and the calculation is 1.3 eV under their mean. The barrier for holes failed its check, mostly through doubtful measurements that it missed by up to 2.8 eV, as from WSe₂ into SnS₂ (Zribi 2019). It was 0.4 to 0.5 eV too small into BN from three dichalcogenides (Ulstrup 2019, Sushko 2020, Magorrian 2022), and 0.4 too large from MoSe₂ into PbI₂ (Xiao 2020). From WS₂ into GaS it is 0.97 eV, against 0.58 for stoichiometric GaS and 0.92 for a sulphur-poor film (Lu 2021). The least change below is a guess from those misses. No binding energy was checked.", "properties": {"barrier for electrons": {"bar": "unchecked", "least_change_taken_as_resolved": "0.6 eV"}}, "failed": {"barrier for holes": "an error in a change of 1.12 eV, against a bar of 0.35 and 1.07 for predicting no change, mostly through three doubtful measurements among nine"}}, "caution": "Some of these results are doubtful; see the notes after them.", "first": {"name": "Bi2Te3", "formula": "Bi2Te3", "structure_type": "five planes, like Bi₂Te₃", "edges_against_the_facing_vacuum_eV": {"r2SCAN": {"valence": -5.629, "conduction": -4.309}, "HSE06": {"valence": -5.79, "conduction": -4.307}, "HSE06_with_spin_orbit_shift": {"valence": -5.586, "conduction": -5.146}}, "edges_in_this_cell's_zone": ["0.28 Å⁻¹ from Γ", "Γ"], "gap_eV": 0.439, "least_direct_gap_eV": 0.609, "vacuum_rise_from_far_to_facing_side_eV": -0.0, "before_relaxing": {"symbols": ["Te", "Bi", "Te", "Bi", "Te"], "cell": [[4.5, 0.0, 0.0], [-2.25, 3.897114, 0.0], [0.0, 0.0, 20.0]], "positions": [[0.0, 0.0, 7.0], [0.0, 2.598076, 8.5], [2.25, 1.299038, 10.0], [0.0, 0.0, 11.5], [0.0, 2.598076, 13.0]]}, "relaxed": {"symbols": ["Te", "Bi", "Te", "Bi", "Te"], "cell": [[4.37051, 0.0, 0.0], [-2.185255, 3.784972, 0.0], [0.0, 0.0, 21.554565]], "positions": [[0.0, 0.0, 7.0], [-0.0, 2.523315, 8.7212], [2.185255, 1.261657, 10.777283], [-0.0, 0.0, 12.833365], [0.0, 2.523315, 14.554565]]}}, "second": {"name": "SnSe2", "formula": "SnSe2", "structure_type": "octahedra, like CdI₂", "edges_against_the_facing_vacuum_eV": {"r2SCAN": {"valence": -6.34, "conduction": -5.214}, "HSE06": {"valence": -6.574, "conduction": -5.08}, "HSE06_with_spin_orbit_shift": {"valence": -6.52, "conduction": -5.068}}, "edges_in_this_cell's_zone": ["Γ", "M"], "gap_eV": 1.452, "least_direct_gap_eV": 1.83, "vacuum_rise_from_far_to_facing_side_eV": -0.0, "before_relaxing": {"symbols": ["Se", "Sn", "Se"], "cell": [[3.7037, 0.0, 0.0], [-1.85185, 3.207498, 0.0], [0.0, 0.0, 16.922763]], "positions": [[-0.0, 2.138332, 7.0], [0.0, 0.0, 8.461381], [1.85185, 1.069166, 9.922763]]}, "relaxed": {"symbols": ["Se", "Sn", "Se"], "cell": [[3.819432, 0.0, 0.0], [-1.909716, 3.307725, 0.0], [0.0, 0.0, 17.158352]], "positions": [[-0.0, 2.20515, 7.0], [-0.0, 0.0, 8.579176], [1.909716, 1.102575, 10.158352]]}}, "alignment": "type I, with both carriers lowest in Bi₂Te₃", "barriers_from_first_into_second_eV": {"electron": 0.182, "hole": 0.831}, "stack": {"principal_strains": [[0.0046, 0.0046], [-0.0045, -0.0045]], "spacing_A": 3.53, "rigid_binding_meV_per_A2": 13.14, "rise_of_second_sheet_by_the_dipole_eV": 0.103, "before_relaxing": {"symbols": ["Te", "Bi", "Te", "Bi", "Te", "Te", "Bi", "Te", "Bi", "Te", "Te", "Bi", "Te", "Bi", "Te", "Se", "Sn", "Se", "Se", "Sn", "Se", "Se", "Sn", "Se", "Se", "Sn", "Se"], "cell": [[7.604482, 0.0, 0.0], [-3.802241, 6.585675, 0.0], [0.0, 0.0, 28.141917]], "positions": [[0.0, 4.39045, 7.0], [2.534828, 4.39045, 8.7212], [1.267413, 2.195225, 10.777283], [0.0, 4.39045, 12.833365], [2.534828, 4.39045, 14.554565], [0.0, 0.0, 7.0], [2.534828, 0.0, 8.7212], [-2.534828, 4.39045, 10.777283], [0.0, 0.0, 12.833365], [2.534828, 0.0, 14.554565], [3.802241, 2.195225, 7.0], [-1.267413, 2.195225, 8.7212], [5.069654, 0.0, 10.777283], [3.802241, 2.195225, 12.833365], [-1.267413, 2.195225, 14.554565], [0.31, 2.365225, 21.141917], [-1.59112, 3.462838, 19.562741], [6.013361, 1.267613, 17.983565], [4.112241, 2.365225, 21.141917], [2.211121, 3.462838, 19.562741], [2.211121, 1.267613, 17.983565], [-1.59112, 5.658063, 21.141917], [0.31, 0.17, 19.562741], [4.112241, 4.56045, 17.983565], [2.211121, 5.658063, 21.141917], [4.112241, 0.17, 19.562741], [0.31, 4.56045, 17.983565]]}, "relaxed": {"symbols": ["Te", "Bi", "Te", "Bi", "Te", "Te", "Bi", "Te", "Bi", "Te", "Te", "Bi", "Te", "Bi", "Te", "Se", "Sn", "Se", "Se", "Sn", "Se", "Se", "Sn", "Se", "Se", "Sn", "Se"], "cell": [[7.604482, 0.0, 0.0], [-3.802241, 6.585675, 0.0], [0.0, 0.0, 28.247215]], "positions": [[-5.4e-05, 4.390337, 7.0], [2.534282, 4.390425, 8.711505], [1.26869, 2.192964, 10.768916], [-0.00088, 4.390189, 12.828559], [2.527046, 4.390168, 14.5463], [-0.00037, 0.000124, 7.000003], [2.53469, 0.000492, 8.711908], [5.067043, 4.390404, 10.770221], [0.00019, -0.001019, 12.826477], [2.537206, -0.010533, 14.542479], [3.801847, 2.195174, 7.001383], [-1.267801, 2.194547, 8.711741], [5.070254, 0.002423, 10.768764], [3.801624, 2.196355, 12.82438], [-1.262536, 2.206546, 14.535941], [0.306135, 2.365586, 21.24664], [-1.591047, 3.465102, 19.661114], [6.00974, 1.254811, 18.079484], [4.113474, 2.365508, 21.246569], [2.210466, 3.462552, 19.66015], [2.208509, 1.280177, 18.073408], [-1.58893, 5.661422, 21.246629], [0.310259, 0.169094, 19.664079], [4.123489, 4.562214, 18.068821], [2.212634, 5.652368, 21.247215], [4.112887, 0.168709, 19.662377], [0.308049, 4.560612, 18.063177]]}}, "notes_on_the_results": {"warnings": ["One barrier is too near zero for this method to settle the type of alignment."]}, "run_times": ["HSE06 bands of a free sheet in our DFT code, on 12×12 k-points (5 atoms): 51 s on 16 vCPUs (AMD EPYC).", "HSE06 bands of a free sheet with spin–orbit coupling in our DFT code, on 12×12 k-points (5 atoms): 3,155 s on 16 vCPUs (Intel Xeon).", "r²SCAN bands of a free sheet with spin–orbit coupling in our DFT code, on 24×24 k-points (5 atoms): 75 s on 16 vCPUs (Intel Xeon).", "single point in r²SCAN+rVV10, in our DFT code, 3 runs (12 to 27 atoms): 13 to 33 s each on 8 vCPUs (AMD EPYC, Intel Xeon)."]}